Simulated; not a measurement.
{"formula": "SrAu11Ga", "space_group": "C2/m", "property": "optical response and colour of a metal", "method": {"name": "r²SCAN", "program": "dft", "known_error": "In our tests on 21 metals, its reflectance near 633 nm missed the measured one by 4 percentage points in the median, but by 19 to 28 in copper, TiN and AuAl₂, and in an earlier test by 38 in VN."}, "notes": ["The spectrum is that of independent particles, without local fields or spin–orbit coupling. The free electrons' damping isn't calculated, but taken as 0.1 eV. The transitions between bands are smeared by 0.1 eV, and their lifetimes, which would smooth peaks and dips, are left out.", "A reflectance is a flat surface's at normal incidence, and the colour is that of its mirror reflection in daylight. They and ε are means over polarisations. The film is free-standing and has that mean ε, and the sunlight is AM1.5G. The sphere is far smaller than the wavelength, and a value for a range is a mean over photon energy.", "r²SCAN puts the filled d bands of Au too high, so any transitions from them begin too low, in a true metal by some tenths of an eV.", "The lowest plasmon is taken as the first energy at which ε₁ rises through zero with an ε₂ under 2, or under 5 if that zero is sharp."], "structure": {"cell": {"a": 5.509, "b": 13.277, "c": 7.109, "beta": 106.5}, "sites": [["Sr", "2a", 0, 0, 0], ["Au", "2c", 0, 0, 0.5], ["Au", "4e", 0.25, 0.25, 0], ["Au", "8j", 0.073, 0.3935, 0.2231], ["Au", "8j", 0.1331, 0.1791, 0.349], ["Ga", "2d", 0, 0.5, 0.5]], "relaxed_in": "r²SCAN", "starting_structure": "a calculated one from the Alexandria database"}, "values": {"unscreened_plasma_energy_of_free_electrons_eV": 4.98, "least_unscreened_plasma_energy_over_polarisations_eV": 4.43, "polarisation_of_plasmon_and_onset": "in the direction in which the crystal conducts best", "lowest_plasmon_eV": null, "interband_onset_eV": null, "reflectance_percent": {"450 nm": 49, "550 nm": 64, "633 nm": 72, "650 nm": 72}, "permittivity_at_633_nm": {"ε1": -13, "ε2": 12}, "interband_ε2": {"0.5 eV": 111, "0.75 eV": 69, "1 eV": 42, "1.25 eV": 30, "1.5 eV": 21, "2 eV": 11, "3 eV": 8.7, "5 eV": 5.0}, "plasmonic_quality_−ε1/ε2_at_633_nm": 1.1, "colour_CIELAB": {"L*": 84, "a*": 2, "b*": 14, "C*": 14}, "sunlight_absorbed_by_an_opaque_piece_percent": 30, "daylight_through_a_10_nm_film_percent": 37, "width_of_hyperbolic_range_eV": 0.0, "absorption_of_a_small_sphere_in_water_um2_per_um3": {"400 to 700 nm": 25, "700 to 1350 nm": 3.4}, "mean_interband_ε2_from_800_to_2500_nm": 49}, "ground_state": {"method": "r²SCAN", "program": "dft", "energy_above_hull_meV_per_atom": 7, "magnetic_order": "none"}, "notes_on_the_results": {"notes": ["The free electrons' plasma energy is 4.98 eV (5.6 at 36° from c, 4.9 along b and 4.4 at 52° from a). The plasmon is given for light polarised in the direction in which the crystal conducts best. That polarisation's ε₁ first rises through zero at 5.90 eV, but with an ε₂ of 3.8 that is too damped to count as a plasmon. With such a loss a zero counts only if its width is under a fifth of its energy, and this one's width is more than that energy. That polarisation has no plasmon up to 23 eV.", "For light polarised in the direction in which the crystal conducts best, the ε₂ of the transitions between bands is already over 1 at 0.3 eV, the lowest energy that is looked at, so no onset is given.", "At 633 nm, depending on the polarisation, the reflectance runs from 69 to 73%, a contrast of 3 points by the unrounded values.", "The absorption of a small sphere of it in water has no strong, clear peak between 0.5 and 5 eV, but rises to 84 μm² per μm³ by 5 eV. The sphere's plasmon needs ε₁ near −3.5 and a small ε₂.", "From 5.82 eV to 6.34 eV, ε₁ is negative for one polarisation and positive for another. But to count as hyperbolic it has to be larger in size than ε₂ in both, and no such range is 0.05 eV wide. Within that stretch it comes nearest at 6.03 eV, where ε is −0.29 + 3.7i nearly perpendicular to the bc plane and 0.29 + 3.7i at 6° from c."]}, "run_times": {"this_property": ["r²SCAN single point with independent-particle optics (13 atoms, 240 k-points, 195 bands, k·p interpolation between the k-points): 1.8 min on 16 vCPUs (AMD EPYC)."]}}